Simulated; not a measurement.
{"material": "amorphous C₆₃H₂₂Si₈N₇ at 1.987 g/cm³", "family": "covalent amorphous films", "design": {"base": "C", "second": "H", "second_percent": 22, "third": "N", "third_percent": 7, "fourth": "Si", "fourth_percent": 8, "packing": 69}, "nominal_atomic_percent": {"C": 63.0, "H": 22.0, "N": 7.0, "Si": 8.0}, "method": "One cell of this glass, which learned potentials quenched from the melt and DFT then relaxed. One cell's values scatter about the glass's. Springs hindered gas molecules from forming while it was hot, and where there is Si they also hinder any O from bonding to C or H. The density is an input. So fast a quench leaves far more dangling bonds than a real film has, and the composition may really crystallise or unmix. VASP then calculated the cells in r²SCAN+rVV10 at one k-point, without spin. A learned potential proposes how the ions follow a strain or a field, and directions in which it slides are pinned. That can leave one cell's modulus a fifth too high. The moduli are Voigt's averages, an upper bound. Neighbours are counted within 0.4 Å of the sum of their covalent radii but not across four-membered rings, and their means are over the atoms other than hydrogen. The mean bond length averages each kind of bond's median, and leaves out bonds to hydrogen. The formation energy is from the elements' crystals and molecules, with no correction. The electrons' responses are plain r²SCAN's. The spectrum is of independent electrons on a finer mesh, with the empty bands raised by HSE06's shift. The index is at 633 nm, from ε∞ in a finite field, with that spectrum's dispersion.", "check_against_measurements": {"summary": "Against measurements on deposited films, at their measured densities, this method's mean error, and its root-mean-square error in a change, were: Young's modulus 15% high and 31% (9 cases, and 4 with no value); index 31% high and 76% (10 cases, and 7 with no value); dielectric constant κ 4% low and 23% (13 cases, and 1 with no value). Over amorphous materials of all sorts, they were 1% high and 2% for 50 bond lengths, and 1% high and 13% for 53 coordination numbers. The index did no better than predicting no change. No formation energy or thermal conductivity was compared.", "properties": {"Young's modulus": {"bar": "missed, with an error in a change of 31%, against a bar of 22% and 143% for predicting no change", "least_change_taken_as_resolved": "37%"}, "dielectric constant κ": {"bar": "missed, with an error in a change of 23%, against a bar of 15% and 40% for predicting no change", "least_change_taken_as_resolved": "27%"}, "mean bond length": {"bar": "missed, with an error in a change of 2.7% among films, against a bar of 2% and 22% for predicting no change", "least_change_taken_as_resolved": "4%"}, "mean coordination number": {"bar": "missed, with an error in a change of 13% (15% among films), against a bar of 10% and 69% for predicting no change", "least_change_taken_as_resolved": "17%"}}, "failed": {"refractive index": "an error in a change of 76%, against a bar of 3.5% and 18% for predicting no change"}}, "atoms_in_the_cell": {"C": 74, "H": 26, "N": 8, "Si": 10}, "density_g_per_cm3": 1.987, "youngs_modulus_gpa": 134.788, "mean_coordination": 3.152, "mean_bond_length_angstrom": 1.529, "formation_energy_ev_per_atom": 0.161, "pressure_gpa": 1.568, "bulk_modulus_gpa": 88.493, "shear_modulus_gpa": 54.082, "failures": [], "structure_from_the_learned_potential": {"cubic_cell_side_angstrom": 10.301, "positions_angstrom": {"C": [[1.106, 9.199, 7.957], [4.369, 6.46, 0.162], [8.466, 3.054, 10.183], [6.369, 7.76, 6.237], [4.572, 9.008, 2.57], [4.045, 0.003, 2.421], [10.101, 6.995, 3.795], [9.278, 5.772, 7.279], [1.506, 1.739, 5.734], [6.191, 0.715, 1.481], [1.866, 0.834, 6.701], [5.126, 9.587, 5.374], [0.561, 4.934, 0.261], [7.924, 0.793, 9.162], [7.491, 4.881, 1.215], [9.623, 3.521, 1.856], [1.582, 5.922, 0.31], [9.299, 7.284, 2.499], [0.636, 8.251, 3.405], [0.223, 1.759, 5.088], [9.494, 8.127, 6.932], [8.938, 9.333, 6.533], [9.477, 9.523, 1.512], [8.321, 4.362, 5.577], [6.291, 7.57, 9.521], [6.831, 1.816, 0.9], [3.293, 3.283, 8.399], [7.724, 9.782, 5.858], [0.41, 7.048, 8.774], [9.919, 5.909, 8.545], [0.199, 8.148, 7.955], [6.777, 9.77, 1.756], [5.933, 8.803, 2.396], [9.833, 0.137, 6.606], [9.28, 6.512, 4.977], [3.495, 9.698, 7.972], [9.577, 2.715, 3.039], [8.421, 3.857, 1.095], [8.106, 9.224, 1.788], [5.123, 7.238, 6.001], [4.808, 9.373, 8.389], [5.866, 6.495, 0.255], [9.957, 4.859, 9.454], [2.383, 4.282, 7.629], [2.396, 8.992, 8.543], [4.242, 0.472, 5.875], [9.422, 1.101, 5.657], [6.638, 5.248, 0.205], [7.749, 1.857, 10.184], [3.934, 7.537, 9.723], [3.245, 0.298, 6.868], [5.029, 8.296, 9.195], [2.052, 1.873, 0.015], [1.763, 1.98, 3.172], [7.986, 0.8, 5.312], [4.288, 8.242, 5.34], [8.674, 3.509, 7.849], [2.585, 7.898, 9.415], [0.514, 3.953, 1.322], [0.812, 0.02, 7.17], [8.001, 7.968, 2.474], [8.648, 5.305, 4.646], [6.721, 7.706, 2.865], [4.879, 0.998, 1.94], [6.502, 9.107, 5.88], [9.305, 6.831, 6.349], [9.137, 3.703, 9.14], [2.601, 2.496, 9.385], [4.751, 5.846, 6.406], [8.758, 4.521, 6.898], [0.342, 2.191, 3.703], [10.2, 8.449, 2.258], [1.507, 6.989, 9.679], [1.896, 8.819, 3.887]], "H": [[7.112, 8.186, 9.884], [8.611, 2.621, 3.512], [4.951, 5.788, 7.487], [8.091, 2.634, 7.616], [5.341, 9.913, 4.357], [7.469, 5.463, 2.118], [6.658, 7.083, 8.612], [1.456, 3.772, 7.356], [5.635, 9.936, 7.983], [6.501, 2.764, 1.303], [6.08, 6.914, 1.245], [9.369, 6.495, 1.745], [7.721, 10.114, 9.579], [4.519, 2.002, 1.746], [0.46, 6.133, 3.615], [4.081, 3.833, 8.939], [6.625, 4.667, 9.589], [7.851, 3.44, 5.282], [7.185, 7.163, 6.608], [8.937, 0.794, 8.778], [3.817, 2.583, 7.732], [2.094, 5.043, 8.35], [6.374, 6.859, 3.438], [5.478, 5.147, 5.971], [8.508, 5.063, 3.605], [7.237, 0.942, 8.324]], "N": [[7.112, 1.585, 4.729], [4.248, 1.609, 5.075], [3.702, 6.213, 2.931], [1.998, 6.622, 5.881], [2.98, 4.189, 4.732], [9.98, 0.213, 0.788], [5.488, 3.747, 3.67], [3.373, 4.046, 1.802]], "Si": [[2.971, 5.269, 6.131], [3.626, 7.798, 3.528], [2.272, 0.118, 2.85], [1.328, 0.289, 0.733], [2.754, 2.515, 4.729], [3.178, 5.689, 1.281], [2.434, 8.169, 5.631], [4.031, 4.531, 3.387], [5.69, 2.251, 4.283], [2.026, 3.051, 1.684]]}}, "structure_relaxed_by_dft": {"cubic_cell_side_angstrom": 10.301, "positions_angstrom": {"C": [[1.079, 9.233, 7.995], [4.332, 6.409, 0.127], [8.448, 3.019, 10.12], [6.385, 7.777, 6.266], [4.585, 9.016, 2.568], [4.066, 0.01, 2.428], [10.168, 7.003, 3.775], [9.25, 5.782, 7.238], [1.503, 1.755, 5.751], [6.224, 0.75, 1.546], [1.878, 0.855, 6.724], [5.125, 9.607, 5.408], [0.511, 4.888, 0.219], [7.92, 0.713, 9.183], [7.552, 4.9, 1.135], [9.609, 3.42, 1.822], [1.539, 5.884, 0.284], [9.345, 7.316, 2.49], [0.663, 8.273, 3.427], [0.232, 1.773, 5.089], [9.503, 8.141, 6.904], [8.95, 9.347, 6.506], [9.481, 9.595, 1.565], [8.32, 4.38, 5.499], [6.269, 7.563, 9.555], [6.861, 1.837, 0.923], [3.329, 3.275, 8.414], [7.722, 9.801, 5.855], [0.394, 7.038, 8.744], [9.879, 5.912, 8.507], [0.186, 8.165, 7.944], [6.797, 9.799, 1.826], [5.952, 8.808, 2.431], [9.832, 0.159, 6.605], [9.311, 6.534, 4.942], [3.472, 9.706, 7.996], [9.587, 2.655, 3.017], [8.39, 3.784, 1.071], [8.117, 9.261, 1.843], [5.134, 7.261, 6.024], [4.785, 9.383, 8.431], [5.821, 6.455, 0.256], [9.897, 4.848, 9.41], [2.4, 4.27, 7.665], [2.376, 9.0, 8.549], [4.256, 0.504, 5.928], [9.418, 1.12, 5.652], [6.599, 5.193, 0.189], [7.794, 1.811, 10.178], [3.901, 7.512, 9.703], [3.257, 0.342, 6.906], [5.0, 8.286, 9.218], [2.134, 1.82, 0.053], [1.789, 1.982, 3.184], [7.98, 0.827, 5.311], [4.305, 8.263, 5.371], [8.636, 3.514, 7.771], [2.555, 7.891, 9.416], [0.482, 3.884, 1.261], [0.816, 0.043, 7.187], [8.025, 7.969, 2.499], [8.664, 5.332, 4.586], [6.744, 7.697, 2.878], [4.903, 1.023, 1.981], [6.504, 9.128, 5.892], [9.307, 6.85, 6.311], [9.061, 3.718, 9.069], [2.675, 2.439, 9.402], [4.764, 5.859, 6.41], [8.752, 4.527, 6.825], [0.367, 2.167, 3.704], [10.211, 8.518, 2.303], [1.471, 6.971, 9.665], [1.921, 8.843, 3.918]], "H": [[7.067, 8.181, 9.975], [8.621, 2.572, 3.501], [4.992, 5.78, 7.489], [8.058, 2.63, 7.527], [5.331, 9.934, 4.389], [7.593, 5.55, 1.997], [6.68, 7.101, 8.647], [1.467, 3.765, 7.387], [5.614, 9.966, 8.052], [6.425, 2.796, 1.179], [6.011, 6.856, 1.258], [9.453, 6.557, 1.706], [7.698, 10.043, 9.624], [4.534, 2.023, 1.778], [0.521, 6.126, 3.626], [4.108, 3.838, 8.959], [6.458, 4.532, 9.635], [7.842, 3.463, 5.192], [7.193, 7.176, 6.646], [8.925, 0.687, 8.77], [3.881, 2.604, 7.733], [2.115, 5.036, 8.389], [6.383, 6.819, 3.399], [5.48, 5.166, 5.937], [8.529, 5.113, 3.536], [7.212, 0.866, 8.357]], "N": [[7.12, 1.619, 4.718], [4.257, 1.65, 5.102], [3.663, 6.225, 2.919], [1.981, 6.623, 5.925], [2.955, 4.212, 4.749], [9.993, 0.293, 0.87], [5.461, 3.766, 3.668], [3.344, 4.046, 1.816]], "Si": [[2.968, 5.279, 6.159], [3.629, 7.813, 3.534], [2.279, 0.136, 2.858], [1.37, 0.168, 0.687], [2.761, 2.526, 4.738], [3.143, 5.676, 1.268], [2.455, 8.149, 5.628], [4.0, 4.549, 3.391], [5.679, 2.285, 4.311], [2.031, 3.002, 1.656]]}}, "run_times": ["melt and quenches on learned NEPs in LAMMPS, and an anneal on PET-MAD-S 1.6, 6 runs (116 to 118 atoms): 4,502 to 6,259 s each on 4 vCPUs (AMD EPYC).", "r²SCAN+rVV10 relaxation in VASP, 5 runs (116 to 118 atoms): 386 to 597 s each on 16 vCPUs (AMD EPYC, Intel Xeon).", "a step, with no result, 3 runs: 72 to 107 s each on 16 vCPUs (AMD EPYC).", "r²SCAN+rVV10 elastic constants in VASP, 5 runs (116 to 118 atoms): 695 to 1,794 s each on 16 vCPUs (AMD EPYC).", "HSE06 levels in VASP, 3 runs (116 to 118 atoms): 133 to 664 s each on 16 vCPUs (AMD EPYC).", "r²SCAN optical spectrum in VASP, 3 runs (116 to 118 atoms): 218 to 487 s each on 16 vCPUs (AMD EPYC)."]}